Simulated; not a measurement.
{"series": "Permittivity and gap: perovskite AScO₃, as a (111) film at −2% biaxial strain", "what_changes": "A", "about": "These values are gathered from the members' own records, and the series may have further members that aren't given here. A pair of members is compared in the methods that have both. The methods disagree on it if two put it in opposite orders, each by more than any stated margin, and it's otherwise too close to tell if one is within that margin. Signs are counted likewise. A percentage is null where the mean size is within the margin. Agreement between methods doesn't show that they're right.", "quantities": [{"quantity": "1000 over the static permittivity normal to the film", "methods_and_checks": ["DFT in VASP at 0 K, in small ordered cells, from structures that the learned potential PET-MAD proposed. Each functional has its own relaxations. A ferroelectric cell's permittivity is that of one frozen domain. So a dopant or strain that makes it more polar can lower it here, and yet raise it at room temperature, by bringing the Curie point nearer. No such permittivity has a check against measurements. Of the checks against measurements that bear on such cells, r²SCAN+rVV10 passed 2 and missed 1, as the members' records say."], "members": [{"member": "Gd", "r²SCAN+rVV10": 40.5, "PBEsol": 38.4, "LDA": 41.9}, {"member": "La", "r²SCAN+rVV10": 35.4, "PBEsol": 33.9, "LDA": 35.8}], "agreement": {"margin": 0.5, "all methods": {"on_each_member's_sign": {"agree": 2, "disagree": 0}, "on_each_pair's_order": {"agree": 1, "disagree": 0}}, "PBEsol against r²SCAN+rVV10": {"on_each_member's_sign": {"agree": 2, "disagree": 0}, "on_each_pair's_order": {"agree": 1, "disagree": 0}, "mean_difference": -1.8, "mean_absolute_difference_as_percent_of_the_mean_size": 4.7, "mean_absolute_difference_in_changes_between_members_as_percent_of_their_mean_size": 11.8}, "LDA against r²SCAN+rVV10": {"on_each_member's_sign": {"agree": 2, "disagree": 0}, "on_each_pair's_order": {"agree": 1, "disagree": 0}, "mean_difference": 0.9, "mean_absolute_difference_as_percent_of_the_mean_size": 2.4, "mean_absolute_difference_in_changes_between_members_as_percent_of_their_mean_size": 19.6}}}, {"quantity": "1000 over the mean static permittivity", "methods_and_checks": ["DFT in VASP at 0 K, in small ordered cells, from structures that the learned potential PET-MAD proposed. Each functional has its own relaxations. A ferroelectric cell's permittivity is that of one frozen domain. So a dopant or strain that makes it more polar can lower it here, and yet raise it at room temperature, by bringing the Curie point nearer. No such permittivity has a check against measurements. Of the checks against measurements that bear on such cells, r²SCAN+rVV10 passed 2 and missed 1, as the members' records say."], "members": [{"member": "Gd", "r²SCAN+rVV10": 41.6, "PBEsol": 39.3, "LDA": 42.4}, {"member": "La", "r²SCAN+rVV10": 36.7, "PBEsol": 34.7, "LDA": 36.5}], "agreement": {"margin": 0.5, "all methods": {"on_each_member's_sign": {"agree": 2, "disagree": 0}, "on_each_pair's_order": {"agree": 1, "disagree": 0}}, "PBEsol against r²SCAN+rVV10": {"on_each_member's_sign": {"agree": 2, "disagree": 0}, "on_each_pair's_order": {"agree": 1, "disagree": 0}, "mean_difference": -2.15, "mean_absolute_difference_as_percent_of_the_mean_size": 5.5, "mean_absolute_difference_in_changes_between_members_as_percent_of_their_mean_size": 6.1}, "LDA against r²SCAN+rVV10": {"on_each_member's_sign": {"agree": 2, "disagree": 0}, "on_each_pair's_order": {"agree": 1, "disagree": 0}, "mean_difference": 0.3, "mean_absolute_difference_as_percent_of_the_mean_size": 1.3, "mean_absolute_difference_in_changes_between_members_as_percent_of_their_mean_size": 20.4}}}, {"quantity": "the permittivity between fields of ±1 MV/cm normal to the film", "methods_and_checks": ["DFT in VASP at 0 K, in small ordered cells, from structures that the learned potential PET-MAD proposed. Each functional has its own relaxations. For such cells it has no check against measurements."], "members": [{"member": "Gd", "r²SCAN+rVV10": 24.5, "PBEsol": 26.0, "LDA": 23.8}, {"member": "La", "r²SCAN+rVV10": 28.0, "PBEsol": 29.8, "LDA": 28.0}], "agreement": {"margin": 0.8, "all methods": {"on_each_member's_sign": {"agree": 2, "disagree": 0}, "on_each_pair's_order": {"agree": 1, "disagree": 0}}, "PBEsol against r²SCAN+rVV10": {"on_each_member's_sign": {"agree": 2, "disagree": 0}, "on_each_pair's_order": {"agree": 1, "disagree": 0}, "mean_difference": 1.65, "mean_absolute_difference_as_percent_of_the_mean_size": 6.3, "mean_absolute_difference_in_changes_between_members_as_percent_of_their_mean_size": 8.6}, "LDA against r²SCAN+rVV10": {"on_each_member's_sign": {"agree": 2, "disagree": 0}, "on_each_pair's_order": {"agree": 1, "disagree": 0}, "mean_difference": -0.35, "mean_absolute_difference_as_percent_of_the_mean_size": 1.3, "mean_absolute_difference_in_changes_between_members_as_percent_of_their_mean_size": 20.0}}}, {"quantity": "the gap, in eV", "methods_and_checks": ["DFT in VASP at 0 K, in small ordered cells, from structures that the learned potential PET-MAD proposed. Each functional has its own relaxations, but for the hybrids and any G₀W₀, which are on the r²SCAN+rVV10 structures. Of the checks against measurements that bear on such cells, HSE06 passed 1 and missed none, as the members' records say."], "members": [{"member": "Gd", "r²SCAN+rVV10": 4.91, "PBEsol": 4.33, "LDA": 4.31, "HSE06": 6.18, "dielectric-dependent hybrid": 6.48}, {"member": "La", "r²SCAN+rVV10": 4.49, "PBEsol": 3.9, "LDA": 3.86, "HSE06": 5.85, "dielectric-dependent hybrid": 6.03}], "agreement": {"margin": 0.02, "all methods": {"on_each_member's_sign": {"agree": 2, "disagree": 0}, "on_each_pair's_order": {"agree": 1, "disagree": 0}}, "PBEsol against r²SCAN+rVV10": {"on_each_member's_sign": {"agree": 2, "disagree": 0}, "on_each_pair's_order": {"agree": 1, "disagree": 0}, "mean_difference": -0.585, "mean_absolute_difference_as_percent_of_the_mean_size": 12.4, "mean_absolute_difference_in_changes_between_members_as_percent_of_their_mean_size": 2.4}, "LDA against r²SCAN+rVV10": {"on_each_member's_sign": {"agree": 2, "disagree": 0}, "on_each_pair's_order": {"agree": 1, "disagree": 0}, "mean_difference": -0.615, "mean_absolute_difference_as_percent_of_the_mean_size": 13.1, "mean_absolute_difference_in_changes_between_members_as_percent_of_their_mean_size": 7.1}, "HSE06 against r²SCAN+rVV10": {"on_each_member's_sign": {"agree": 2, "disagree": 0}, "on_each_pair's_order": {"agree": 1, "disagree": 0}, "mean_difference": 1.31, "mean_absolute_difference_as_percent_of_the_mean_size": 28.0, "mean_absolute_difference_in_changes_between_members_as_percent_of_their_mean_size": 21.4}, "dielectric-dependent hybrid against r²SCAN+rVV10": {"on_each_member's_sign": {"agree": 2, "disagree": 0}, "on_each_pair's_order": {"agree": 1, "disagree": 0}, "mean_difference": 1.56, "mean_absolute_difference_as_percent_of_the_mean_size": 33.1, "mean_absolute_difference_in_changes_between_members_as_percent_of_their_mean_size": 7.1}}}]}